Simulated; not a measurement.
{"formula": "RaPb2Se3", "space_group": "Immm", "property": "orbital make-up of the electronic states", "method": {"name": "r²SCAN+rVV10, with Löwdin's projections of the states", "program": "our DFT code", "known_error": "In our tests on 61 crystals, our DFT code and VASP agreed within 0.05 eV on a centre and 1 point on a share nine times in ten, but another choice of orbitals often changes a share by 10 to 60% of itself, and typically moves a centre by 0.1 eV, or by 0.3 for an early metal's d and 0.7 for a metal's p."}, "notes": ["Our DFT code projects the states on free atoms' orbitals, made orthogonal by Löwdin's method, and our own script averages over energy, so counts and shares are approximate.", "A shell's centre is the mean energy of the middle 80% of its filled states, over all its element's atoms, and its marks are the means around their 10% and 90% points. Its count includes its share of the bonds, so a formally empty shell has one too.", "Energies are from the valence-band top, and states are counted down to −17 eV. A shell may have gaps between its marks, so its centre is a mean and needn't be a level. Weight in a distant band can pull a mark far out, and the centre too.", "The shares of the highest filled and the lowest empty state are means over any states that are degenerate with them. Those within 0.3 eV can differ, since a flatter band nearby can outweigh that state.", "The rest of the states lies in shells that aren't named, such as most elements' outer s, or in no orbital, as between the atoms. Most metals' empty p shells aren't projected on, so their neighbours' counts and shares take in part of that weight.", "The empty d shell of Ra is projected on for the shares, and not for the counts.", "The d shell of Ra is wide enough to take in part of the neighbours' states, so its weight in the filled states can be too high.", "These states are calculated without spin–orbit coupling, which would split Pb 6p and Se 4p.", "The remaining notes are on the crystal's structure and ground state.", "Nearly all the compounds of Ra from which the hull is built are copies of like elements' compounds, so a missing competing phase is likelier than usual.", "Without spin–orbit coupling, the gap in r²SCAN+rVV10 of a compound of Pb, Bi or Po can be far wider than the real one, as it is in PbTe and Bi₂Te₃.", "With spin–orbit coupling a gap in r²SCAN+rVV10 is usually too narrow, so it needn't be nearer the real one than the gap without."], "values": {"filled_shells": {"Pb 6s": {"electrons_per_atom": 2.0, "centre_eV": -7.12, "lower_mark_eV": -8.7, "upper_mark_eV": -1.9}, "Pb 6p": {"electrons_per_atom": 1.6, "centre_eV": null, "lower_mark_eV": null, "upper_mark_eV": -1.3}, "Se 4p": {"electrons_per_atom": 4.9, "centre_eV": -1.61, "lower_mark_eV": -4.0, "upper_mark_eV": -0.5}}, "shares_within_0.3_eV_of_the_valence_band_top_percent": {"Se 4p": 70, "Pb 6s": 19, "Ra 6d": 7, "Pb 6p": 2, "the rest": 3}, "shares_within_0.3_eV_of_the_conduction_band_bottom_percent": {"Pb 6p": 77, "Se 4p": 6, "Ra 6d": 2, "the rest": 15}, "shares_of_the_highest_filled_state_percent": {"Se 4p": 66, "Pb 6s": 24, "Ra 6d": 7, "the rest": 2}, "shares_of_the_lowest_empty_state_percent": {"Pb 6p": 85, "Se 4p": 1, "the rest": 14}}, "structure": {"cell": {"a": 4.473, "b": 6.403, "c": 13.559}, "sites": [["Ra", "2a", 0, 0, 0], ["Pb", "4i", 0, 0, 0.3337], ["Se", "2d", 0.5, 0, 0.5], ["Se", "4j", 0.5, 0, 0.1811]], "relaxed_in": "r²SCAN+rVV10", "starting_structure": "a guess, made by putting other elements into another crystal's structure, with its cell estimated from like compounds, by learned potentials and a fit to DFT's volumes"}, "ground_state": {"method": "r²SCAN+rVV10", "program": "our DFT code", "energy_above_hull_meV_per_atom": 33, "magnetic_order": "none"}, "notes_on_the_results": {"notes": ["Part of Pb 6p lies far down, among the s bands, which pull its lower mark down to −11.1 eV, and can pull its centre too, which comes out at −3.10 eV, so neither is given as a value."]}, "run_times": {"this_property": ["Our DFT code, r²SCAN+rVV10 single point with density of states, 2 runs (6 atoms, 6×6×6 k-mesh, 13×13×13 k-mesh for the density of states): 43 to 48 s each on 16 vCPUs (Intel Xeon).", "Of these, the runs added for the analysis of the shells (methods run: r²SCAN+rVV10) used 11 vCPU-minutes.", "Of these, the runs added for the analysis of the band edges (methods run: r²SCAN+rVV10) used 13 vCPU-minutes.", "A calculation may also rest on runs that weren't added for it."]}}